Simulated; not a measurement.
{"material": "amorphous Sb₂₇Ge₁₉Se₅₄", "nominal_atomic_percent": {"Ge": 19.0, "Sb": 27.0, "Se": 54.0}, "how_its_cells_were_made": "A learned potential (a NEP) cooled 6 melts of about 100 atoms (starting temperature 1200 K) at 0.7 K/ps, under 0.3 GPa, and another, PET-MAD, annealed them. VASP, in r²SCAN+rVV10 without spin, then relaxed each glass's atoms and volume at 0 K. The melts were cooled under a load, which was chosen to bring six trial glasses near their measured densities. So fast a quench leaves more disorder than a real glass has, and the composition may really crystallise or unmix.", "cell": "Number 1 of 6. One cell's values scatter about the glass's.", "atoms_in_the_cell": {"Ge": 19, "Sb": 26, "Se": 53}, "structure": {"method": "A learned potential's quench, last relaxed in r²SCAN+rVV10 by our DFT code.", "cubic_cell_side_angstrom": 14.182, "positions_angstrom": {"Ge": [[11.53, 5.64, 12.81], [5.17, 5.11, 1.15], [1.13, 2.76, 7.63], [12.11, 2.07, 6.49], [8.85, 10.16, 6.6], [6.81, 6.6, 12.01], [11.36, 10.17, 4.01], [10.23, 13.29, 7.62], [11.19, 9.37, 11.35], [3.91, 13.14, 2.19], [10.13, 4.72, 4.08], [5.37, 1.07, 2.06], [12.44, 7.38, 4.74], [4.32, 8.99, 13.41], [2.3, 4.68, 1.22], [7.2, 0.06, 9.65], [8.23, 8.87, 0.73], [1.45, 10.74, 0.73], [7.55, 6.92, 5.76]], "Sb": [[0.82, 8.01, 11.72], [8.46, 0.33, 6.01], [4.75, 4.84, 9.51], [3.37, 10.23, 8.33], [13.04, 11.34, 13.84], [0.39, 4.39, 4.6], [4.95, 7.95, 3.14], [6.02, 4.18, 4.19], [0.9, 10.89, 3.43], [2.93, 13.51, 5.7], [0.49, 2.4, 12.72], [13.75, 10.91, 9.16], [5.21, 12.0, 4.27], [9.99, 1.94, 0.03], [0.41, 14.0, 9.73], [7.08, 10.02, 9.59], [9.22, 4.22, 10.56], [13.13, 2.33, 2.54], [14.14, 6.23, 1.18], [9.81, 0.7, 9.69], [7.45, 12.77, 14.07], [3.93, 0.79, 11.8], [8.13, 5.65, 1.1], [2.12, 6.39, 9.6], [3.23, 14.06, 9.07], [4.38, 4.93, 6.67]], "Se": [[0.59, 1.62, 5.63], [7.75, 4.55, 12.84], [8.1, 3.47, 2.43], [0.86, 14.02, 12.33], [9.51, 2.22, 7.57], [5.14, 2.67, 0.34], [8.14, 4.6, 5.91], [11.8, 5.53, 5.97], [5.35, 1.7, 4.38], [2.79, 3.12, 11.72], [11.2, 3.15, 12.12], [3.31, 12.17, 0.07], [7.95, 8.61, 12.42], [13.13, 8.37, 9.86], [14.12, 5.62, 12.49], [12.14, 4.52, 1.51], [12.31, 13.74, 6.63], [7.5, 14.1, 2.1], [12.22, 8.91, 13.62], [9.37, 7.87, 6.91], [4.66, 6.39, 13.06], [2.29, 8.45, 0.63], [10.83, 2.27, 4.27], [6.19, 1.83, 10.87], [11.0, 8.07, 2.96], [4.81, 8.93, 10.12], [6.59, 10.64, 7.04], [12.11, 0.68, 0.75], [6.36, 12.28, 10.75], [6.32, 0.13, 7.43], [5.8, 9.6, 1.23], [7.05, 6.21, 9.66], [2.8, 4.45, 3.6], [12.6, 9.47, 5.91], [2.0, 8.14, 7.69], [5.28, 7.32, 6.39], [0.77, 5.02, 7.17], [10.8, 6.19, 10.43], [1.68, 13.46, 3.22], [1.39, 2.33, 1.0], [0.47, 7.06, 3.92], [1.86, 11.02, 10.4], [10.17, 11.02, 8.39], [9.29, 11.23, 4.52], [3.73, 9.92, 4.46], [12.58, 11.75, 2.7], [7.56, 7.84, 3.57], [12.3, 11.77, 11.2], [1.41, 11.62, 6.43], [3.4, 2.28, 8.1], [9.28, 11.1, 0.54], [13.83, 2.27, 9.43], [9.27, 14.11, 12.74]]}}, "density": {"method": "The volume that VASP's r²SCAN+rVV10 gave after the learned potential's quench.", "known_error": "It was about 4% under the measured density in 32 chalcogenide glasses and films.", "g_per_cm3": 5.08}, "thermal_conductivity": {"method": "Calculated by the harmonic theory of Allen and Feldman, in r²SCAN+rVV10 without spin, by our plane-wave PAW DFT code. That relaxed the cell's atoms again at its volume, to 0.003 eV/Å, and found its force constants by perturbation theory, at 300 eV and Γ. They were interpolated to 4×4×4 wavevectors, with the long-ranged forces of the Born charges. A mode's diffusivity sums its couplings to the others by the heat flux, and we gave that sum's delta function a Gaussian's standard deviation of 0.37 meV, which is four spacings of the lower half of the modes. The modes have Bose–Einstein statistics, and the structure is frozen at every temperature. Anharmonicity, the long free paths of sound waves, any electrons' heat and a film's interfaces are left out.", "known_error": "It usually reads low, and it failed its check on changes. For about 35 chalcogenide glasses and films at room temperature, it gave a median of about 0.75 of the measured value, and 0.6 to 1.15 for eight in ten. Most bulk selenides read about 0.7, as did Ge₂Sb₂Te₅, the best-measured film, while one laboratory's films and two Te-rich glasses mostly read high. It followed the changes among bulk Ge–Ga–Se glasses, but among like tellurides it did worse than assuming none. Other temperatures are unchecked, and many such glasses soften or crystallise below 600 K.", "at_300_k_w_per_m_k": 0.168, "along_x_y_and_z_at_300_k_w_per_m_k": [0.174, 0.158, 0.172], "by_temperature_w_per_m_k": {"100 K": 0.153, "150 K": 0.162, "200 K": 0.166, "250 K": 0.167, "300 K": 0.168, "400 K": 0.169, "500 K": 0.17, "600 K": 0.17}}, "dielectric_response": {"method": "Perturbation theory in r²SCAN+rVV10 by our DFT code, on one shifted k-point, with the ions' part from the harmonic modes at Γ. One soft mode can dominate that part in a cell.", "known_error": "These weren't checked against measurements, and defect levels in a quenched cell's gap can inflate them. In 99 chalcogenide cells the electronic constant was a median 6% above that of a method in VASP, and the static one 9%. In this cell, the program warned that the k-points may be too few for this response.", "electronic_dielectric_constant": 12.6, "static_dielectric_constant": 25.2, "mean_born_charges_e": {"Ge": 2.23, "Sb": 2.33, "Se": -1.94}}, "run_times": ["r²SCAN+rVV10 relaxation, perturbation theory with a field and Allen–Feldman sums in our DFT code (98 atoms): 1,041 s on 16 vCPUs (AMD EPYC)."]}